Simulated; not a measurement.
{"formula": "Ba3Ti2O7", "space_group": "Fmm2", "property": "point defect", "of": {"defect": "interstitial Ti"}, "method": {"name": "r²SCAN supercell at one k-point, searched from several starting structures in PBEsol, relaxed in VASP, given its energies by single points in our DFT code, corrected for its size, and set against HSE06's band edges", "program": "VASP 6.6.1 for the supercells' structures, with our DFT code for their energies, our DFT code for the band edges and the permittivity, and pydefect 0.10.1 for the correction", "known_error": "This sort of defect wasn't checked systematically, but donors' levels deeper than 0.1 eV were 0.4 eV from measured ones on average, and anion vacancies' 0.6 eV; formation energies were 0.5 eV off for Schottky and Frenkel pairs, nearly all in halides, and a like calculation of neutral oxygen vacancies was 0.8 eV off. All those tests but the oxygen vacancies' had VASP's energies for the supercells, and not our DFT code's. The cells weren't relaxed again in our DFT code, which would usually change the energies only slightly."}, "notes": ["Charges from +4 to +2 were calculated, in a supercell of 108 atoms whose images lie 12.1 Å apart. There, at one mean-value k-point, away from Γ, VASP relaxed ten defect structures with PBEsol, and then, with r²SCAN, the best at each charge that the defect held. A relaxation stops, often at its first step in the second functional, once it is predicted to gain under 4 meV more in the first or 8 meV in the second, and that gain is counted. One that runs out of steps may have up to 50 meV left. The size correction (after Kumagai and Oba) uses a static permittivity of 27 to 50 by axis.", "Where Ti has a partly filled d or f shell, its levels are less sure, since r²SCAN misplaces such a shell.", "Only its likeliest places were calculated, so a lower one may have been missed. Only the nearest neighbours are listed, so longer bonds may be left out. In such a compound of Ti, HSE06's gap may be too wide as well as too narrow, and the levels' depths err with it. The edges' error also passes into the formation energies of charged states, and of those with a shallow or localised carrier.", "The remaining notes are on the crystal's structure and ground state.", "The gap in r²SCAN is typically 20 to 30% too narrow, by our tests."], "caution": "Some of these results are doubtful; see the notes after them.", "values": {"host_band_gap_eV": 3.87, "stable_charges": [4, 3, 2], "further_charges_may_be_stable": true, "transition_levels": [{"charges": "+4/+3", "above_valence_band_eV": null, "below_conduction_band_eV": null}, {"charges": "+3/+2", "above_valence_band_eV": null, "below_conduction_band_eV": null}], "formation_energy_with_fermi_level_at_valence_band_top_eV": {"+4": -10.3, "+3": null, "+2": null}, "formation_energy_with_fermi_level_in_mid_gap_eV": -2.56, "growth_for_these_energies": {"favours_the_defect": "most", "chemical_potentials_from_elements_at_0_K_eV": {"Ti": -0.27}, "in_equilibrium_with": ["solid Ba₂TiO₄ from the Materials Project", "solid Ti₂O from the Materials Project"]}, "opposite_growth": {"chemical_potentials_from_elements_at_0_K_eV": {"Ti": -8.88}, "in_equilibrium_with": ["O₂ gas at 1000 K and 1 bar", "solid Ba₂TiO₄ from the Materials Project"], "adds_to_formation_energy_eV": 8.62}, "unpaired_electrons": {"+4": 0, "+3": 1}}, "structure": {"cell": {"a": 5.697, "b": 21.234, "c": 5.714}, "sites": [["Ba", "4a", 0, 0, 0], ["Ba", "8c", 0, 0.1835, 0.0014], ["Ti", "8c", 0, 0.095, 0.4882], ["O", "4a", 0, 0, 0.5147], ["O", "8c", 0, 0.1861, 0.5142], ["O", "16e", 0.245, 0.0945, 0.2659]], "relaxed_in": "r²SCAN", "starting_structure": "a calculated one from the Materials Project"}, "ground_state": {"method": "r²SCAN", "program": "our DFT code", "energy_above_hull_meV_per_atom": 5, "magnetic_order": "none"}, "notes_on_the_results": {"notes": ["Aligned by the mean electrostatic potential, HSE06's valence-band top lies 0.72 eV below r²SCAN's, and its conduction-band bottom 0.43 eV above r²SCAN's, whose gap is 2.72 eV with the supercell's settings. Unless it is said below, a deep level stays put while those edges move, so its depth changes by that edge's shift.", "The formation energies and levels are from single points in our DFT code with r²SCAN, at the same k-point, on the structures that VASP relaxed: the perfect cell's and the defect's at charges of +4, +3 and +2, and also as the trapped electron distorts it. The elements' energies are our DFT code's too, as the chemical potentials are. The structures, the spins, the orbitals that decide which states count, the band masses and the relaxation that follows a capture are VASP's. So are r²SCAN's own gap and band edges above, and the energy by which the perfect crystal traps a carrier, which therefore compares only roughly with the energies here.", "It isn't known whether the defect can turn negative.", "At a charge of +4, it has 4 O at 1.85 Å. At a charge of +3 the defect has the localised electron. 80% of its orbital is on one Ti. The Ti's 4 bonds to O, of 1.85 Å, lengthen by 0.11 Å.", "These energies put the crystal 5 meV per atom above its competing phases of other formulas, which is within the functional's error, so it is taken as level with them, which narrows the chemical potentials' range or fixes them. From its element at 0 K, whatever else that would form, it costs 0.27 eV less.", "The following capture's numbers are only for information, and aren't settled, since the energy of one of its two charges isn't. At a charge of +3 the defect can capture a hole from the valence-band top, which frees 3.64 eV. The atoms then move, by 1.8 amu^½ Å in mass-weighted distance, and give 0.99 eV to phonons, so the emission peaks at 2.65 eV. Of that relaxation, 0.24 eV is the correction for the cell's size, mostly for the ions' polarisation beyond it. The motion and its forces are only those within the cell. By the forces that set off that motion, the phonons' mean energy is 62 meV, and so the Huang–Rhys factor is 16. That makes the band 0.58 eV wide at half its height in the cold, and 0.64 eV at 300 K. The two states' parabolas cross 1.8 eV up, which is the classical barrier to capture without light. Any error in HSE06's gap passes into these energies.", "These further numbers aren't settled. A state at a charge of +2 isn't counted, since this method can't put a further, loosely held electron on the same footing as the trapped first one. If it is counted, then by r²SCAN's own states, at +4, +3 and +2, without the trapped one, (+3/+2) lies 0.74 eV inside the conduction band. A carrier in a wide orbital is counted from its band edge there, and moves with it from r²SCAN to HSE06. The energy of so spread an electron depends on the cell. At its one k-point, the perfect crystal's lowest empty level lies 0.05 eV above the conduction-band bottom.", "An electron traps itself beside it by 0.35 eV, and in the perfect crystal by perhaps 0.24 eV, both by VASP, so the defect hardly binds it, and the energy and levels at a charge of +3 aren't counted. Whether a charge more negative than +2 is stable isn't known, since that turns on an energy that this method can't give.", "These numbers aren't settled, and are only for information. With the Fermi level at the valence-band top, the formation energy came out at −6.66 eV at a charge of +3, −2.92 eV or less at +2, 0.89 eV or less at +1 and 4.74 eV or less at 0. A bound isn't a run's energy, but that of the next charge with a weakly bound carrier added. A localised carrier's energy is from an orbital of the distorted cell without it, and moves with its band edge from r²SCAN to HSE06. Counted from the valence-band top, the runs put the level (+4/+3) at 3.64 eV.", "O₂ is taken as no richer than at 1000 K and 1 bar, and all else is at 0 K. With the Fermi level less than 2.58 eV above the valence-band top its energy is below zero, so it would form until it had pushed the Fermi level back."]}, "run_times": {"this_property": ["Our DFT code, r²SCAN single point, 6 runs: from 15 s (12 atoms, 64 k-points) to 2.6 min (109 atoms, 1 k-point, spin-polarised, charged cell) on 4 vCPUs (Intel Xeon), summing to 9.1 min.", "Our DFT code, HSE06 single point with band energies (12 atoms, 64 k-points, bands at 2 k-points): 19 min on 16 vCPUs (AMD EPYC).", "Our DFT code, r²SCAN single point with band energies, 2 runs (12 atoms, 135 k-points): 16 s (bands at 4 k-points) and 36 s (bands at 19 k-points) on 4 vCPUs.", "Our DFT code, r²SCAN DFPT Γ-point phonons, permittivity and Born charges with their ground state (12 atoms, 96 k-points, further k-points of its own for the field's response): 36 s on 16 vCPUs (AMD EPYC).", "pydefect, finite-size charge corrections, 20 runs: 2 to 6 s each on 4 vCPUs, summing to 56 s.", "Its runs, timed or not, include those on the perfect crystal, and any on an element, but not those behind its hull of competing phases."]}}